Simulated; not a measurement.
{"formula": "SrPt6Ga12", "space_group": "R-3m", "property": "plasma frequency and Fermi velocity", "method": {"name": "r²SCAN", "program": "The DFT code and BoltzTraP2 26.3.1", "known_error": "In our tests on 28 metals, its plasma frequencies missed the measured ones by 13% in the median and were mostly too high, most of all in the magnets Fe and FeSn, at 1.7 and 2.6 times the measured."}, "notes": ["BoltzTraP2 interpolated the bands from 4237 irreducible k-points. The sums over the Fermi surface are at 300 K, without spin–orbit coupling. The plasma frequency is Drude's, unscreened. All electrons are taken to have one mean free path λ, which isn't calculated. Correlations that make electrons heavier are left out."], "structure": {"cell": {"a": 11.344, "c": 8.825}, "sites": [["Sr", "3a", 0, 0, 0], ["Pt", "18h", 0.1434, 0.8566, 0.5733], ["Ga", "18g", 0.3887, 0, 0.5], ["Ga", "18h", 0.0852, 0.9148, 0.316]], "relaxed_in": "r²SCAN", "starting_structure": "a calculated one from the Alexandria database"}, "values": {"plasma_frequency_eV": 2.02, "rms_fermi_velocity_1e5_m_per_s": 4.12, "resistivity_times_mean_free_path_1e-16_ohm_m2": 54.1, "lowest_plasma_frequency_eV": 1.95, "highest_plasma_frequency_eV": 2.05, "resistivity_times_mean_free_path_along_best_axis_1e-16_ohm_m2": 52.6, "resistivity_times_mean_free_path_along_worst_axis_1e-16_ohm_m2": 57.3}, "ground_state": {"method": "r²SCAN", "program": "dft", "energy_above_hull_meV_per_atom": 55, "magnetic_order": "none"}, "notes_on_the_results": {"notes": ["The plasma frequency is 2.05 eV in the ab plane and 1.95 along c, with a root mean square of 2.02. On their own k-mesh, these sums have 0.16 states per eV and atom at the Fermi level.", "The resistivity times λ is 52.6 × 10⁻¹⁶ Ω m² in the ab plane and 57.3 along c, with a harmonic mean of 54.1."]}, "run_times": {"this_property": ["r²SCAN single point with band energies, 15 runs (19 atoms, 175 k-points): from 20 s (bands at 34 k-points) to 3.8 min (bands at 1,060 k-points) on 16 vCPUs, summing to 31 min.", "BoltzTraP2, band interpolation and Boltzmann transport, 5 runs (19 atoms, 5 bands): from 2 s (34 irreducible k-points) to 15 s (1,335 irreducible k-points) on 4 vCPUs (AMD EPYC), summing to 27 s.", "BoltzTraP2, band interpolation and Boltzmann transport (19 atoms, 5 bands, 4,237 irreducible k-points): 58 s on 32 vCPUs (Intel Xeon).", "Together these used 8.9 vCPU-hours."]}}